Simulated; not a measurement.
{"material": "amorphous SiO₂/largely crystalline HfO₂ with an oxide layer of 50% Al and 50% Eu", "family": "dipole layers between amorphous silica and largely crystalline hafnia", "design": {"dopant": "Eu", "codopant": "Al", "share": 50}, "added_cations_1e14_per_cm2": {"Al": 3.63, "Eu": 3.63}, "method": "Learned potentials made this structure. NEP89 quenched the two films, and PET-MAD relaxed them, and then, with every mass set to 25 u, melted the middle of the stack at 5000 K, held it at 3200 K for 4.5 ps, cooled it to 1400 K in 9 ps and then to 100 K, and relaxed it. r²SCAN in VASP at 420 eV (PAW, Γ point, dipole correction) then relaxed it for up to 12 steps, towards 0.12 eV/Å. Atoms tagged 0 stayed where the potentials put them, and those tagged 2 moved as one body. A threshold shift is the vacuum step of a blank, which is the same stack with a layer of HfO₂, less this stack's. The learned potential is poor for open 4f shells, so it melted Y in place of Eu, and only the DFT relaxation tells the two apart. There Eu is trivalent, with its 4f electrons held in the core, so their levels are left out of the gap. Our DFT code has no PAW file of Eu, Gd or Yb with 4f in the core, so VASP calculated these cells. The undoped ones are our DFT code's.", "check_against_measurements": "This method missed its check: for six elements, differences between mean shifts were 0.32 V off, where 0.25 was allowed and predicting no change gives 0.44. That supports a large change's direction, and not its size. The other quantities are unchecked. Measured with Al alone, in other stacks: +40 mV for each 10¹⁴/cm² (Suarez-Segovia et al., IEEE Electron Device Letters), and +0.12 V for 0.56 nm of its oxide (Zheng et al., IEEE Transactions on Electron Devices, 2022). No measured shift was compared for Eu.", "limits": "There is no silicon channel, gate metal or fixed charge, and the layer was put at the interface by hand. The potentials have no explicit long-range electrostatics. PET-MAD's energies favour large dipoles more than r²SCAN's do, so it probably exaggerates differences between layers. The slab's free faces can set its gap. The melt's height is fixed by an assumed volume for each oxide, which the added thickness mostly repeats.", "note": "This is one small glass. Its step scatters from glass to glass by 0.6 to 1.2 V, depending on the layer, so only the mean of many is a prediction. A state's shares are of its weight inside VASP's PAW spheres, and another division would give other shares.", "zero_of_the_shifts": "The blank only adds HfO₂ to HfO₂, which should shift nothing, yet its vacuum step lies 0.26 ± 0.05 V from that of the stack with no layer, for an unknown cause. So the zero of these shifts is unsure by about that much, and those from the blank were mostly more negative than the measured ones. This layer's mean shift is negative from the blank and positive from the stack with no layer, so the calculation doesn't show which way it moves a threshold.", "threshold_shift_of_all_cells_V": {"mean": -0.202, "standard_error": 0.072, "cells": 128, "mean_from_the_stack_with_no_layer": 0.062}, "r2SCAN": {"vacuum_step_hafnia_less_silica_eV": -1.022, "slab_gap_eV": 3.843, "highest_filled_state_shares": {"Si": 0.0, "O": 0.95, "Hf": 0.0, "Eu": 0.04, "Al": 0.0}, "lowest_empty_state_shares": {"Si": 0.0, "O": 0.14, "Hf": 0.86, "Eu": 0.0, "Al": 0.0}, "threshold_shift_V": -0.219, "largest_force_left_eV_per_angstrom": 0.572, "dopants": {"Al": {"effective_coordination_number": 3.91, "oxygen_bond_angstrom": 1.785, "share_of_its_oxygens_on_Si": 0.46, "share_of_its_oxygens_on_Hf": 0.31}, "Eu": {"effective_coordination_number": 5.12, "oxygen_bond_angstrom": 2.307, "share_of_its_oxygens_on_Si": 0.37, "share_of_its_oxygens_on_Hf": 0.42}}, "Si_O_Si_bridges": 43, "oxygens_on_one_Si": 10, "O_O_bonds": 0}, "structure_from_the_learned_potentials": {"cell_angstrom": [10.5, 10.5, 29.0], "elements": "Si Si O O O O Si Si O Si Si Si O O Si O O O O O Si Si Si O Si Si O O Si Si O Si O O O O O Si Si O O O O O O O O O O O Si O Si O O O Si O O O Si O O O O O O O O Si Si O O O O O Hf Hf Hf O O O Hf O O O O O Hf O Hf O Hf O O O O Hf O O Hf O Hf Hf Hf O O Hf Hf O Hf O O O O O Hf O O O O O Hf Hf Hf O Hf O Hf O O O O O O Hf O O O O O Hf O Hf O O O Eu O O Al O O O Al Al Eu Eu Al O O O O Eu", "tags": "11101110100010000010101010011111000100001110011001001010010111100110010111211111121212222121212112221222111211222212111221212112221111222222112111111111111111111111", "positions_angstrom": [[2.076, 2.238, 11.772], [7.996, 1.143, 9.302], [2.29, 5.825, 9.757], [2.651, 1.291, 7.343], [1.654, 7.969, 12.102], [9.821, 9.029, 11.293], [0.82, 8.774, 10.874], [8.625, 1.405, 6.233], [7.682, 8.84, 12.874], [2.862, 2.906, 7.273], [1.826, 6.92, 8.626], [10.411, 3.842, 6.184], [3.914, 7.794, 13.767], [6.499, 3.457, 7.506], [7.624, 4.631, 7.551], [4.256, 3.054, 6.352], [7.015, 5.874, 6.727], [8.949, 10.359, 5.811], [6.796, 0.76, 14.428], [7.37, 8.236, 5.685], [9.501, 2.042, 11.58], [3.783, 0.12, 7.38], [3.007, 4.416, 10.098], [3.461, 9.398, 6.349], [8.52, 8.072, 11.708], [7.291, 8.768, 8.891], [8.755, 1.414, 7.876], [5.176, 5.682, 12.896], [1.298, 2.699, 14.424], [7.847, 3.891, 10.329], [8.52, 2.054, 12.856], [4.067, 6.123, 13.999], [2.096, 7.242, 5.48], [6.136, 8.044, 8.001], [7.091, 1.838, 5.747], [2.605, 5.581, 13.672], [9.135, 4.276, 7.096], [0.604, 6.722, 5.967], [6.324, 7.329, 6.538], [3.176, 3.6, 8.732], [0.188, 3.797, 13.952], [0.549, 1.708, 11.874], [7.187, 2.463, 9.825], [7.843, 4.937, 9.114], [9.776, 2.42, 5.601], [7.59, 8.055, 10.316], [1.569, 10.14, 10.486], [1.421, 3.504, 6.766], [3.222, 7.095, 7.803], [9.349, 3.527, 10.864], [3.409, 7.758, 6.325], [8.639, 8.682, 7.932], [5.487, 4.347, 12.07], [4.869, 7.239, 5.816], [1.054, 7.993, 9.494], [10.0, 7.893, 5.702], [8.78, 8.806, 6.284], [3.193, 1.422, 10.882], [7.026, 10.352, 9.139], [9.234, 6.687, 12.106], [2.963, 8.744, 12.851], [4.753, 5.598, 15.403], [1.934, 3.724, 11.108], [5.224, 0.85, 7.156], [3.758, 9.966, 8.841], [2.284, 9.871, 13.789], [4.441, 4.366, 10.814], [0.204, 5.249, 5.347], [0.657, 6.54, 7.584], [3.168, 10.353, 10.376], [5.748, 2.313, 6.634], [9.092, 0.932, 10.46], [3.794, 2.507, 19.37], [6.275, 2.568, 19.912], [7.936, 2.53, 23.648], [1.247, 1.092, 18.081], [7.412, 6.213, 18.237], [4.903, 4.331, 19.474], [4.698, 7.873, 19.532], [3.701, 6.061, 19.847], [3.791, 9.397, 11.561], [2.686, 6.035, 23.642], [10.199, 7.551, 19.538], [10.377, 2.533, 23.591], [0.968, 2.588, 20.085], [7.938, 6.029, 23.643], [2.679, 9.534, 23.645], [10.331, 7.786, 21.634], [9.082, 7.782, 23.221], [1.19, 4.245, 18.058], [6.495, 9.53, 22.12], [7.133, 3.551, 15.167], [9.083, 0.779, 23.223], [1.017, 5.977, 20.015], [7.608, 4.277, 21.831], [3.239, 7.831, 18.021], [8.682, 8.173, 18.394], [3.829, 0.781, 23.221], [5.081, 0.78, 21.636], [7.61, 0.778, 21.835], [2.668, 2.72, 17.524], [5.082, 7.779, 21.634], [3.829, 7.783, 23.218], [3.832, 4.282, 23.222], [10.368, 0.97, 19.518], [6.083, 7.786, 18.036], [2.038, 3.179, 15.769], [1.246, 6.035, 22.115], [7.282, 9.545, 17.942], [6.212, 5.977, 19.975], [6.496, 6.029, 22.12], [7.609, 7.781, 21.833], [5.081, 4.28, 21.638], [10.333, 0.781, 21.635], [0.697, 9.486, 19.71], [10.378, 6.034, 23.588], [2.308, 5.998, 18.359], [1.168, 9.366, 16.296], [3.608, 0.471, 17.451], [2.359, 7.785, 21.826], [2.36, 0.784, 21.829], [3.621, 9.661, 19.714], [6.494, 2.527, 22.121], [7.654, 2.412, 18.405], [1.243, 9.535, 22.116], [8.699, 0.561, 18.342], [4.808, 0.767, 19.448], [10.373, 9.535, 23.59], [1.246, 2.533, 22.118], [2.684, 2.534, 23.646], [8.199, 6.2, 16.471], [8.982, 5.857, 19.494], [8.969, 2.535, 19.892], [5.582, 2.983, 12.947], [5.12, 9.53, 23.588], [9.082, 4.278, 23.218], [5.126, 2.53, 23.594], [5.128, 6.034, 23.594], [7.931, 9.53, 23.653], [2.36, 4.283, 21.831], [3.663, 4.565, 17.846], [10.23, 4.156, 19.446], [10.332, 4.279, 21.632], [2.134, 9.64, 17.981], [0.679, 7.259, 17.85], [6.184, 0.862, 17.774], [0.522, 1.368, 14.852], [0.588, 5.785, 12.944], [9.695, 9.518, 14.54], [7.508, 9.292, 16.01], [7.944, 9.824, 14.289], [9.033, 3.694, 17.68], [6.237, 9.619, 19.882], [4.629, 2.72, 16.286], [5.606, 4.193, 16.02], [0.815, 10.192, 14.745], [9.22, 4.481, 15.563], [5.035, 0.781, 15.756], [7.046, 2.394, 13.728], [2.496, 2.397, 13.327], [10.334, 6.266, 14.906], [6.989, 4.536, 11.502], [6.332, 4.369, 17.815], [9.746, 7.887, 16.072]]}, "structure_after_r2SCAN": {"cell_angstrom": [10.5, 10.5, 29.0], "elements": "Si Si O O O O Si Si O Si Si Si O O Si O O O O O Si Si Si O Si Si O O Si Si O Si O O O O O Si Si O O O O O O O O O O O Si O Si O O O Si O O O Si O O O O O O O O Si Si O O O O O Hf Hf Hf O O O Hf O O O O O Hf O Hf O Hf O O O O Hf O O Hf O Hf Hf Hf O O Hf Hf O Hf O O O O O Hf O O O O O Hf Hf Hf O Hf O Hf O O O O O O Hf O O O O O Hf O Hf O O O Eu O O Al O O O Al Al Eu Eu Al O O O O Eu", "tags": "11101110100010000010101010011111000100001110011001001010010111100110010111211111121212222121212112221222111211222212111221212112221111222222112111111111111111111111", "positions_angstrom": [[2.129, 2.236, 11.718], [8.012, 1.132, 9.3], [2.256, 5.83, 9.778], [2.651, 1.291, 7.343], [1.608, 8.134, 12.091], [9.769, 9.043, 11.152], [0.79, 8.86, 10.81], [8.625, 1.405, 6.233], [7.698, 8.757, 12.798], [2.862, 2.906, 7.273], [1.826, 6.92, 8.626], [10.411, 3.842, 6.184], [3.888, 7.845, 13.682], [6.499, 3.457, 7.506], [7.624, 4.631, 7.551], [4.256, 3.054, 6.352], [7.015, 5.874, 6.727], [8.949, 10.359, 5.811], [6.571, 0.74, 14.086], [7.37, 8.236, 5.685], [9.558, 2.052, 11.568], [3.783, 0.12, 7.38], [3.037, 4.442, 10.076], [3.461, 9.398, 6.349], [8.508, 8.037, 11.599], [7.291, 8.768, 8.891], [8.755, 1.414, 7.876], [5.302, 5.784, 12.762], [1.399, 2.905, 14.308], [7.9, 3.88, 10.315], [8.55, 2.076, 12.827], [4.115, 6.181, 13.819], [2.096, 7.242, 5.48], [6.136, 8.044, 8.001], [7.091, 1.838, 5.747], [2.727, 5.575, 13.323], [9.135, 4.276, 7.096], [0.604, 6.722, 5.967], [6.324, 7.329, 6.538], [3.176, 3.6, 8.732], [0.24, 3.749, 13.576], [0.615, 1.684, 11.859], [7.219, 2.46, 9.822], [7.843, 4.937, 9.114], [9.776, 2.42, 5.601], [7.519, 8.015, 10.277], [1.576, 10.212, 10.439], [1.421, 3.504, 6.766], [3.222, 7.095, 7.803], [9.421, 3.524, 10.818], [3.409, 7.758, 6.325], [8.639, 8.682, 7.932], [5.508, 4.386, 12.013], [4.869, 7.239, 5.816], [1.107, 8.038, 9.474], [10.0, 7.893, 5.702], [8.78, 8.806, 6.284], [3.262, 1.436, 10.848], [7.026, 10.352, 9.139], [9.237, 6.636, 11.836], [2.974, 8.815, 12.784], [4.771, 5.69, 15.216], [1.982, 3.725, 11.093], [5.224, 0.85, 7.156], [3.758, 9.966, 8.841], [2.441, 10.07, 13.695], [4.494, 4.429, 10.738], [0.204, 5.249, 5.347], [0.657, 6.54, 7.584], [3.184, 10.374, 10.332], [5.748, 2.313, 6.634], [9.127, 0.944, 10.45], [3.813, 2.586, 18.943], [6.271, 2.694, 19.61], [7.921, 2.64, 23.28], [1.301, 1.199, 17.79], [7.41, 6.401, 17.933], [4.9, 4.456, 19.131], [4.669, 8.003, 19.156], [3.708, 6.174, 19.482], [3.824, 9.424, 11.502], [2.671, 6.144, 23.274], [10.207, 7.651, 19.152], [10.363, 2.642, 23.223], [0.949, 2.673, 19.752], [7.923, 6.138, 23.275], [2.664, 9.643, 23.278], [10.316, 7.895, 21.266], [9.067, 7.891, 22.853], [1.222, 4.306, 17.813], [6.48, 9.639, 21.753], [7.084, 3.562, 14.97], [9.068, 0.888, 22.855], [1.028, 6.111, 19.676], [7.594, 4.386, 21.463], [3.166, 7.934, 17.712], [8.605, 8.276, 18.133], [3.815, 0.891, 22.853], [5.067, 0.89, 21.268], [7.596, 0.887, 21.467], [2.684, 2.809, 17.18], [5.067, 7.889, 21.266], [3.815, 7.892, 22.85], [3.817, 4.392, 22.854], [10.373, 1.051, 19.167], [6.042, 7.934, 17.683], [2.018, 3.668, 15.526], [1.231, 6.144, 21.747], [7.243, 9.703, 17.587], [6.207, 6.097, 19.617], [6.481, 6.138, 21.752], [7.595, 7.891, 21.465], [5.067, 4.39, 21.27], [10.318, 0.891, 21.267], [0.704, 9.576, 19.339], [10.364, 6.143, 23.22], [2.29, 6.078, 18.007], [1.103, 9.386, 16.002], [3.515, 0.593, 16.685], [2.345, 7.895, 21.459], [2.346, 0.894, 21.461], [3.666, 9.867, 19.202], [6.48, 2.637, 21.753], [7.662, 2.492, 18.096], [1.228, 9.644, 21.748], [8.722, 0.651, 17.999], [4.912, 0.923, 19.146], [10.359, 9.644, 23.222], [1.232, 2.643, 21.75], [2.67, 2.643, 23.279], [8.18, 6.249, 16.168], [8.988, 5.949, 19.131], [8.966, 2.621, 19.569], [5.464, 2.984, 12.878], [5.106, 9.639, 23.22], [9.068, 4.388, 22.85], [5.112, 2.639, 23.227], [5.113, 6.143, 23.226], [7.916, 9.64, 23.286], [2.346, 4.393, 21.463], [3.682, 4.659, 17.524], [10.216, 4.244, 19.11], [10.318, 4.389, 21.264], [2.232, 9.839, 17.568], [0.592, 7.212, 17.457], [6.205, 0.988, 17.573], [0.865, 1.532, 14.916], [0.657, 5.745, 12.556], [9.709, 9.869, 14.183], [7.664, 9.342, 15.723], [7.897, 9.947, 14.055], [9.07, 3.732, 17.359], [6.24, 9.69, 19.583], [4.503, 2.84, 15.903], [5.572, 4.255, 15.826], [0.834, 10.374, 14.574], [9.216, 4.529, 15.238], [4.313, 1.142, 14.554], [7.007, 2.4, 13.594], [2.643, 2.388, 13.268], [10.358, 6.312, 14.504], [7.06, 4.439, 11.549], [6.338, 4.447, 17.532], [9.71, 7.972, 15.699]]}, "run_times": ["melt and quench of 2 cells with the learned potential PET-MAD, 64 runs (164 atoms): 2,429 to 6,359 s each on 4 vCPUs (AMD EPYC, Intel Xeon).", "r²SCAN relaxation in VASP, 128 runs (164 atoms): 1,006 to 4,947 s each on 16 vCPUs (AMD EPYC, Intel Xeon).", "HSE06 single point in VASP, 4 runs (164 atoms): 1,212 to 1,855 s each on 16 vCPUs (AMD EPYC)."]}